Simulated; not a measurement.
{"material": "amorphous SiO₂/largely crystalline HfO₂ with an oxide layer of 75% Ti and 25% Tc", "family": "dipole layers between amorphous silica and largely crystalline hafnia", "design": {"dopant": "Tc", "codopant": "Ti", "share": 75}, "added_cations_1e14_per_cm2": {"Tc": 1.81, "Ti": 5.44}, "method": "Learned potentials made this structure. NEP89 quenched the two films, and PET-MAD relaxed them, and then, with every mass set to 25 u, melted the middle of the stack at 5000 K, held it at 3200 K for 4.5 ps, cooled it to 1400 K in 9 ps and then to 100 K, and relaxed it. r²SCAN at 500 eV (PAW, Γ point, dipole correction) then relaxed it for up to 12 steps, towards 0.12 eV/Å. Atoms tagged 0 stayed where the potentials put them, and those tagged 2 moved as one body. The undoped stacks' and crystalline oxides' values were calculated beforehand in the DFT code, with the same PAW files. A threshold shift is the vacuum step of a blank, which is the same stack with a layer of HfO₂, less this stack's. In trials with Tc alone, no chain of bonds joined the silica to the hafnia in 8 of 11 cells. The shift of such a cell is that of two separate faces with the oxide between them, and not of a bonded gate stack.", "check_against_measurements": "This method missed its check: for six elements, differences between mean shifts were 0.32 V off, where 0.25 was allowed and predicting no change gives 0.44. That supports a large change's direction, and not its size. The other quantities are unchecked. No measured shift was compared for Tc. Measured with Ti alone, in other stacks: about +0.25 V for 1 nm of its oxide (Maeng et al., Applied Physics Letters 96, 082905, 2010).", "limits": "There is no silicon channel, gate metal or fixed charge, and the layer was put at the interface by hand. The potentials have no explicit long-range electrostatics. PET-MAD's energies favour large dipoles more than r²SCAN's do, so it probably exaggerates differences between layers. The slab's free faces can set its gap. The melt's height is fixed by an assumed volume for each oxide, which the added thickness mostly repeats.", "note": "This is one small glass. Its step scatters from glass to glass by 0.6 to 1.2 V, depending on the layer, so only the mean of many is a prediction. A state's shares are as the DFT code divides it among the atoms, and another division would give other shares.", "zero_of_the_shifts": "The blank only adds HfO₂ to HfO₂, which should shift nothing, yet its vacuum step lies 0.26 ± 0.05 V from that of the stack with no layer, for an unknown cause. So the zero of these shifts is unsure by about that much, and those from the blank were mostly more negative than the measured ones.", "threshold_shift_of_all_cells_V": {"mean": -0.349, "standard_error": 0.079, "cells": 114, "mean_from_the_stack_with_no_layer": -0.101}, "r2SCAN": {"vacuum_step_hafnia_less_silica_eV": -1.774, "slab_gap_eV": 1.838, "highest_filled_state_shares": {"O": 0.93, "Si": 0.0, "Hf": 0.02, "Ti": 0.05, "Tc": 0.0}, "lowest_empty_state_shares": {"O": 0.49, "Si": 0.0, "Hf": 0.02, "Ti": 0.01, "Tc": 0.48}, "threshold_shift_V": -0.153, "largest_force_left_eV_per_angstrom": 0.182, "dopants": {"Tc": {"effective_coordination_number": 3.86, "oxygen_bond_angstrom": 1.711, "share_of_its_oxygens_on_Si": 0.12, "share_of_its_oxygens_on_Hf": 0.38}, "Ti": {"effective_coordination_number": 4.26, "oxygen_bond_angstrom": 1.855, "share_of_its_oxygens_on_Si": 0.12, "share_of_its_oxygens_on_Hf": 0.83}}, "Si_O_Si_bridges": 45, "oxygens_on_one_Si": 6, "O_O_bonds": 0}, "structure_from_the_learned_potentials": {"cell_angstrom": [10.5, 10.5, 30.0], "elements": "O O O O Si O O Si Si Si O O Si O O O O Si Si O O O O O Si Si O Si O O O O O Si Si Si O Si Si Si Si O O O O O O Si O O O O O O O O O O Si Si Si O O Si O O Si O O O Si O O O O O Hf O O Hf O O O O Hf O O O O O O O Hf O Hf O Hf O O Hf O O Hf Hf Hf Hf O Hf Hf O O Hf O O Hf O O O O O O Hf Hf O Hf O O O O O Hf Hf Hf O O Hf O Hf O O Hf O O O O O O O O O O O Ti O O O O Ti Ti Ti O O O Ti O Tc O O Ti O Tc", "tags": "101101000001100010010001011001010111111110001101100101011110111010010001211112222122122111112211122211121112211212122121211121121212222212211222111111111111111111111111111", "positions_angstrom": [[2.558, 6.787, 10.367], [8.428, 9.501, 7.502], [1.277, 2.672, 9.63], [0.705, 5.906, 13.446], [6.46, 1.243, 6.025], [7.223, 6.538, 11.638], [7.334, 5.438, 5.742], [0.918, 10.482, 6.54], [5.293, 10.36, 8.27], [8.407, 6.592, 6.201], [3.147, 2.494, 6.108], [0.51, 0.753, 21.117], [6.575, 7.885, 11.024], [2.041, 4.934, 6.079], [6.105, 4.55, 7.992], [6.341, 0.931, 7.618], [5.22, 10.395, 9.862], [0.314, 2.493, 8.352], [7.405, 8.448, 8.197], [1.762, 9.967, 10.292], [0.814, 1.424, 7.262], [8.409, 8.034, 5.37], [5.873, 8.886, 7.809], [4.589, 5.101, 10.249], [0.693, 5.272, 6.946], [5.29, 10.342, 11.484], [5.602, 1.357, 11.989], [3.574, 0.929, 6.154], [9.287, 2.164, 8.745], [5.376, 2.741, 9.729], [3.861, 0.274, 7.629], [3.823, 9.917, 12.011], [2.281, 0.068, 5.642], [0.543, 9.447, 9.343], [1.696, 0.004, 14.579], [0.098, 5.069, 12.212], [9.031, 4.817, 12.504], [1.08, 6.594, 9.74], [9.118, 1.25, 10.087], [7.454, 5.091, 12.376], [2.338, 10.466, 11.719], [7.872, 6.982, 7.693], [10.147, 10.115, 5.591], [5.003, 0.852, 5.355], [6.372, 9.218, 11.972], [0.228, 7.954, 9.802], [0.218, 3.897, 7.611], [6.364, 2.383, 10.973], [2.313, 1.581, 11.697], [9.927, 5.966, 6.175], [1.153, 6.205, 8.174], [5.056, 7.572, 10.545], [7.592, 0.254, 5.365], [1.462, 10.074, 13.026], [3.555, 4.084, 8.119], [7.593, 1.413, 10.505], [4.021, 6.151, 12.565], [6.857, 3.784, 11.6], [1.042, 2.44, 11.223], [6.264, 4.364, 6.36], [4.007, 6.412, 10.977], [9.713, 10.301, 9.692], [0.235, 5.604, 10.689], [4.898, 4.13, 9.033], [10.074, 1.73, 11.322], [6.743, 2.852, 5.911], [3.355, 4.049, 6.493], [0.977, 3.704, 12.193], [0.94, 9.397, 7.744], [4.732, 4.597, 5.805], [8.635, 9.6, 5.893], [7.498, 8.396, 9.802], [4.49, 9.555, 22.829], [0.52, 4.416, 21.135], [9.698, 9.951, 19.024], [3.778, 8.217, 17.776], [4.809, 5.416, 14.233], [7.258, 0.809, 24.589], [1.96, 9.553, 22.623], [0.718, 2.555, 24.211], [7.258, 7.811, 24.6], [3.892, 2.684, 17.465], [7.258, 4.304, 24.595], [4.815, 4.309, 24.637], [7.356, 9.555, 20.276], [4.815, 7.803, 24.64], [4.494, 2.557, 22.824], [4.45, 7.135, 15.371], [2.318, 5.454, 18.595], [4.583, 0.208, 18.438], [3.74, 4.732, 20.993], [3.406, 7.419, 20.86], [5.963, 2.556, 24.218], [9.737, 9.555, 22.832], [3.913, 1.958, 19.356], [8.732, 6.77, 18.269], [7.601, 2.553, 20.189], [4.816, 0.808, 24.64], [7.209, 6.064, 22.64], [5.962, 9.555, 24.221], [8.405, 4.246, 21.024], [1.227, 1.062, 17.873], [5.868, 3.736, 17.546], [0.713, 6.056, 24.214], [0.353, 9.282, 20.749], [3.45, 6.211, 17.267], [2.547, 1.314, 14.923], [3.375, 7.805, 23.109], [5.958, 6.056, 24.221], [8.782, 8.215, 20.896], [6.874, 8.797, 18.254], [8.622, 7.807, 23.122], [0.502, 7.148, 20.533], [7.208, 9.557, 22.636], [5.18, 6.293, 20.722], [4.492, 6.058, 22.821], [10.07, 4.309, 24.642], [8.316, 1.307, 13.845], [2.011, 7.809, 24.587], [8.215, 0.776, 21.111], [9.738, 6.059, 22.828], [1.938, 5.684, 20.467], [3.802, 9.274, 19.725], [2.302, 9.262, 15.372], [3.378, 4.307, 23.106], [9.716, 4.999, 15.918], [6.974, 5.519, 17.0], [1.965, 2.558, 22.623], [3.73, 0.549, 20.853], [2.012, 4.302, 24.58], [6.322, 0.23, 17.224], [3.38, 0.806, 23.106], [8.626, 4.308, 23.121], [10.071, 0.807, 24.64], [9.741, 2.559, 22.828], [0.717, 9.553, 24.213], [1.869, 9.317, 19.579], [8.628, 0.807, 23.118], [2.011, 0.804, 24.577], [7.118, 6.298, 20.016], [9.268, 6.005, 20.243], [1.962, 6.062, 22.627], [10.069, 7.804, 24.645], [7.214, 2.561, 22.634], [4.497, 4.754, 16.272], [1.786, 3.88, 15.559], [7.799, 3.575, 18.354], [5.06, 6.021, 18.711], [7.906, 9.979, 15.906], [9.775, 2.32, 19.524], [10.077, 4.892, 18.803], [7.195, 0.766, 19.002], [0.847, 5.398, 15.221], [1.833, 6.564, 16.093], [6.69, 5.211, 13.79], [6.316, 2.098, 16.584], [5.632, 3.008, 19.584], [3.273, 2.9, 15.564], [3.923, 8.766, 15.981], [6.89, 6.931, 18.261], [9.226, 1.475, 16.982], [0.126, 0.178, 15.118], [5.626, 8.474, 20.541], [8.863, 4.978, 17.491], [2.133, 2.701, 19.829], [10.12, 1.045, 18.335], [8.904, 9.201, 13.443], [5.175, 9.952, 15.753], [0.824, 2.558, 20.974], [4.125, 3.538, 14.129], [8.919, 10.43, 14.568]]}, "structure_after_r2SCAN": {"cell_angstrom": [10.5, 10.5, 30.0], "elements": "O O O O Si O O Si Si Si O O Si O O O O Si Si O O O O O Si Si O Si O O O O O Si Si Si O Si Si Si Si O O O O O O Si O O O O O O O O O O Si Si Si O O Si O O Si O O O Si O O O O O Hf O O Hf O O O O Hf O O O O O O O Hf O Hf O Hf O O Hf O O Hf Hf Hf Hf O Hf Hf O O Hf O O Hf O O O O O O Hf Hf O Hf O O O O O Hf Hf Hf O O Hf O Hf O O Hf O O O O O O O O O O O Ti O O O O Ti Ti Ti O O O Ti O Tc O O Ti O Tc", "tags": "101101000001100010010001011001010111111110001101100101011110111010010001211112222122122111112211122211121112211212122121211121121212222212211222111111111111111111111111111", "positions_angstrom": [[2.524, 6.784, 10.343], [8.428, 9.501, 7.502], [1.246, 2.68, 9.658], [0.608, 5.966, 13.464], [6.46, 1.243, 6.025], [7.144, 6.542, 11.668], [7.334, 5.438, 5.742], [0.918, 10.482, 6.54], [5.293, 10.36, 8.27], [8.407, 6.592, 6.201], [3.147, 2.494, 6.108], [0.163, 0.24, 21.064], [6.524, 7.895, 11.032], [2.041, 4.934, 6.079], [6.105, 4.55, 7.992], [6.341, 0.931, 7.618], [5.19, 10.387, 9.861], [0.314, 2.493, 8.352], [7.405, 8.448, 8.197], [1.751, 9.989, 10.276], [0.814, 1.424, 7.262], [8.409, 8.034, 5.37], [5.873, 8.886, 7.809], [4.613, 5.126, 10.222], [0.693, 5.272, 6.946], [5.235, 10.353, 11.481], [5.565, 1.37, 11.965], [3.574, 0.929, 6.154], [9.287, 2.164, 8.745], [5.334, 2.724, 9.71], [3.861, 0.274, 7.629], [3.77, 9.948, 12.027], [2.281, 0.068, 5.642], [0.533, 9.454, 9.336], [1.368, -0.046, 14.542], [0.026, 5.106, 12.222], [8.962, 4.857, 12.529], [1.042, 6.598, 9.734], [9.095, 1.247, 10.073], [7.38, 5.073, 12.35], [2.281, 10.477, 11.722], [7.872, 6.982, 7.693], [10.147, 10.115, 5.591], [5.003, 0.852, 5.355], [6.32, 9.23, 11.981], [0.205, 7.965, 9.796], [0.218, 3.897, 7.611], [6.344, 2.36, 10.93], [2.226, 1.59, 11.756], [9.927, 5.966, 6.175], [1.153, 6.205, 8.174], [4.995, 7.597, 10.58], [7.592, 0.254, 5.365], [1.358, 10.02, 12.978], [3.555, 4.084, 8.119], [7.556, 1.381, 10.457], [3.919, 6.037, 12.506], [6.868, 3.769, 11.513], [0.977, 2.462, 11.248], [6.264, 4.364, 6.36], [3.965, 6.403, 10.945], [9.702, 10.302, 9.693], [0.186, 5.627, 10.698], [4.898, 4.13, 9.033], [10.012, 1.75, 11.329], [6.743, 2.852, 5.911], [3.355, 4.049, 6.493], [0.898, 3.735, 12.218], [0.94, 9.397, 7.744], [4.732, 4.597, 5.805], [8.635, 9.6, 5.893], [7.463, 8.381, 9.809], [4.183, 9.034, 22.696], [0.273, 3.854, 21.039], [9.317, 9.376, 19.004], [3.464, 7.715, 17.704], [4.625, 5.124, 14.106], [6.952, 0.288, 24.456], [1.654, 9.032, 22.49], [0.412, 2.035, 24.078], [6.951, 7.29, 24.467], [3.645, 2.373, 17.367], [6.951, 3.783, 24.462], [4.508, 3.788, 24.504], [7.077, 9.058, 20.137], [4.508, 7.282, 24.507], [4.187, 2.037, 22.691], [3.924, 6.694, 15.249], [2.024, 4.96, 18.476], [4.27, -0.224, 18.276], [3.409, 4.205, 20.842], [3.099, 6.926, 20.727], [5.657, 2.035, 24.084], [9.43, 9.034, 22.699], [3.669, 1.499, 19.223], [8.462, 6.327, 18.232], [7.32, 2.056, 20.059], [4.51, 0.287, 24.507], [6.903, 5.543, 22.506], [5.655, 9.034, 24.088], [8.128, 3.732, 20.892], [0.741, 0.443, 17.624], [5.673, 3.274, 17.434], [0.406, 5.535, 24.08], [0.101, 8.768, 20.677], [3.105, 5.661, 17.088], [2.043, 1.358, 14.934], [3.069, 7.285, 22.975], [5.651, 5.536, 24.088], [8.438, 7.662, 20.812], [6.648, 8.329, 18.081], [8.316, 7.286, 22.989], [0.194, 6.659, 20.443], [6.901, 9.036, 22.502], [4.833, 5.767, 20.547], [4.186, 5.537, 22.688], [9.764, 3.789, 24.509], [7.925, 0.88, 13.499], [1.705, 7.288, 24.454], [7.909, 0.27, 20.979], [9.432, 5.538, 22.694], [1.597, 5.183, 20.333], [3.517, 8.801, 19.571], [1.957, 9.261, 15.408], [3.072, 3.786, 22.972], [9.6, 4.715, 15.865], [6.79, 5.082, 16.894], [1.658, 2.037, 22.49], [3.489, 0.08, 20.719], [1.705, 3.782, 24.447], [6.057, -0.273, 17.051], [3.074, 0.285, 22.973], [8.32, 3.787, 22.987], [9.765, 0.286, 24.507], [9.434, 2.039, 22.695], [0.41, 9.032, 24.08], [1.57, 8.884, 19.476], [8.322, 0.286, 22.984], [1.705, 0.283, 24.444], [6.781, 5.748, 19.877], [8.923, 5.546, 20.167], [1.656, 5.541, 22.494], [9.763, 7.283, 24.511], [6.907, 2.041, 22.501], [4.461, 4.343, 16.12], [1.959, 4.231, 15.669], [7.592, 3.087, 18.204], [4.744, 5.544, 18.528], [7.54, 9.475, 15.492], [9.478, 1.755, 19.35], [9.83, 4.457, 18.753], [6.834, 0.269, 18.894], [0.646, 5.47, 15.251], [1.402, 6.664, 16.275], [6.533, 5.081, 13.729], [6.014, 1.605, 16.464], [5.392, 2.561, 19.477], [3.1, 2.788, 15.49], [3.431, 8.332, 15.943], [6.597, 6.455, 18.142], [8.655, 0.737, 16.91], [-0.272, 0.036, 14.897], [5.336, 7.963, 20.334], [8.663, 4.564, 17.404], [1.806, 2.068, 19.614], [9.683, 0.428, 18.204], [8.864, 8.847, 13.126], [4.812, 9.378, 15.727], [0.548, 2.018, 20.822], [3.902, 3.26, 13.963], [8.605, 10.056, 14.246]]}, "run_times": ["melt and quench of 2 cells with the learned potential PET-MAD, 64 runs (171 atoms): 2,274 to 5,690 s each on 4 vCPUs (AMD EPYC, Intel Xeon).", "r²SCAN relaxation, 128 runs (171 atoms): 137 to 883 s each on 16 vCPUs (AMD EPYC, Intel Xeon).", "HSE06 single point, 3 runs (171 atoms): 1,009 to 1,162 s each on 16 vCPUs (AMD EPYC)."]}